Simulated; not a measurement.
{"formula": "CsAg2YBr6", "space_group": "R3", "property": "effective masses", "method": {"name": "r²SCAN+rVV10 without spin–orbit coupling or phonons, as the bare bands' conductivity masses, averaged over each edge's carriers at 300 K", "program": "The DFT code and BoltzTraP2 26.3.1", "known_error": "In our tests against HSE06 with spin–orbit coupling, r²SCAN's mean masses were 8% off for the electrons of 12 semiconductors and 13% off for the holes of nine, which were mostly too light."}, "notes": ["A carrier's mass is the harmonic mean over directions.", "The distance to the next band is the least at one k-point, among the states within 0.1 eV of the edge.", "Coordinates of k are in the reciprocal axes of the conventional cell.", "The remaining notes are on the crystal's structure and ground state.", "r²SCAN+rVV10 puts Cu's and Ag's filled d levels too high, so such a compound's gap is typically 1 to 2 eV too narrow, and can close."], "caution": "The crystal's structure or ground state is in some doubt; see the notes after the results.", "values": {"electron_mass_mₑ": 0.35, "electron_density_of_states_mass_mₑ": 0.34, "effective_density_of_conduction_states_at_300_K_per_cm3": 5e+18, "conduction_bottom_at": "Γ", "distance_to_the_next_conduction_band_eV": 0.95, "hole_mass_mₑ": 1.3, "hole_masses_by_direction_mₑ": {"in the ab plane": 1.9, "along c": 0.79}, "hole_density_of_states_mass_mₑ": 4.2, "effective_density_of_valence_states_at_300_K_per_cm3": 2.1e+20, "valence_top_at": "near k = (0, 0, 0.5)", "distance_to_the_next_valence_band_eV": 0.03}, "structure": {"cell": {"a": 7.359, "c": 20.321}, "sites": [["Cs", "3a", 0, 0, 0], ["Ag", "3a", 0, 0, 0.2044], ["Ag", "3a", 0, 0, 0.7303], ["Y", "3a", 0, 0, 0.5431], ["Br", "9b", -0.0014, 0.6555, 0.138], ["Br", "9b", 0.128, 0.3355, 0.2988]], "relaxed_in": "r²SCAN+rVV10", "starting_structure": "a calculated one from the Alexandria database"}, "ground_state": {"method": "r²SCAN+rVV10", "program": "dft", "energy_above_hull_meV_per_atom": 56, "magnetic_order": "none"}, "notes_on_the_results": {"notes": ["The remaining notes are on the crystal's structure and ground state.", "The crystal's relaxation moved far from the starting structure."]}, "run_times": {"this_property": ["r²SCAN+rVV10 single point with band energies, 2 runs (10 atoms, 3×3×3 k-mesh): 14 s (bands at 27 k-points) and 16 s (bands at 35 k-points) on 4 vCPUs (Intel Xeon).", "r²SCAN+rVV10 single point with band energies, 4 runs (10 atoms, 3×3×3 k-mesh): from 17 s (bands at 263 k-points) to 27 s (bands at 320 k-points) on 16 vCPUs (Intel Xeon), summing to 90 s.", "BoltzTraP2, band interpolation and Boltzmann transport (10 atoms, 3 bands, 553 irreducible k-points): 22 s on 4 vCPUs (AMD EPYC).", "Together these used 27 vCPU-minutes."]}}